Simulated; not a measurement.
{"formula": "TlAgSe2", "space_group": "P-31m", "property": "relaxed structure and ground state", "method": {"name": "LDA", "program": "dft", "in_general": "The crystal is relaxed with density functional theory in a plane-wave PAW code, using LDA, the local density approximation, with spin. DFT starts from a learned potential's guess (PET-MAD or PET-OMat) where that lies near the starting structure, and from the starting structure too where the guess goes far. A few collinear magnetic orders are tried wherever a moment survives, and the relaxation keeps the starting symmetry unless such an order lowers it. All this is at 0 K, for perfectly ordered crystals, without zero-point energy, spin–orbit coupling, a Hubbard U or long-range dispersion forces.", "caveats": ["Its PAW files were made for PBE, and in tests two programs' LDA formation energies typically differed by 0.01 eV per atom, and by 0.02 in oxides."]}, "caution": "Some of these results are doubtful; see the notes after them.", "values": {"volume_Å3_per_atom": 26.3, "density_g_per_cm3": 7.42, "formation_energy_eV_per_atom": 0.118, "band_gap_eV": 0.0, "magnetic_order": "none"}, "structure": {"cell": {"a": 10.015, "c": 7.265}, "sites": [["Tl", "2e", 0, 0, 0.2376], ["Tl", "4h", "1/3", "2/3", 0.2515], ["Ag", "6k", 0.2838, 0, 0.2491], ["Se", "6i", 0.2028, 0.7972, 0], ["Se", "6j", 0.2015, 0.7985, 0.5]], "relaxed_in": "LDA", "starting_structure": "a measured one from the Crystallography Open Database", "before_relaxation": {"space_group": "P-31m", "cell": {"a": 9.7, "c": 8.25}, "sites": [["Tl", "2e", 0, 0, 0.242], ["Tl", "4h", "1/3", "2/3", 0.242], ["Ag", "6k", 0.35, 0, 0.242], ["Se", "6i", 0.142, 0.858, 0], ["Se", "6j", 0.142, 0.858, 0.5]]}}, "measured": ["The calculation began from the structure of COD 1509541 (Kristallografiya 10 199 1965)."], "notes_on_the_results": {"notes": ["Relaxed TlAgSe₂: space group P-31m, 24 atoms in the primitive cell, 26.30 Å³ per atom, 7.42 g/cm³", "Neighbours: Tl1 has 3 Ag at 2.84 Å and 1 Tl at 3.45 Å. Tl2 has 6 Se at 2.91 Å [TlSe₆ trigonal prism]. Ag has 4 Se at 2.53 Å and 1 Tl at 2.84 Å [AgSe₄, all to one side, with angles of 87, 88, 92 and 171°]. Se1 has 2 Ag at 2.53 Å (131° apart) and 2 Tl at 2.91 Å. Se2 has 2 Ag at 2.53 Å (132° apart) and 2 Tl at 2.91 Å.", "DFT ends in this structure from a learned potential's guess. From the starting structure it ends in a similar one, which isn't clearly lower.", "Formation energy: 0.118 eV per atom, from hcp Tl (space group P6_3/mmc), fcc Ag (space group Fm-3m) and trigonal Se (space group P3_121).", "Magnetism: no moments. No lower state came from starting with parallel spins.", "Band gap (LDA): none, so it is a metal. The density of states at the Fermi level, averaged over about 0.1 eV, is 0.57 per eV per atom."], "on_the_method": {"caveats": ["This structure dates from 1965 and is probably wrong: it has flat rings of six Se, and most of its Tl has no bond to Se."]}}, "run_times": {"this_calculation": ["The learned potential PET-MAD, first guess at the structure, which DFT may not use (24 atoms): 13 s on 4 vCPUs (AMD EPYC).", "LDA single point, 4 runs (24 atoms): from 27 s (80 k-points, light settings) to 63 s (24 k-points, spin-polarised) on 4 vCPUs (Intel Xeon), summing to 2.8 min.", "LDA single point, 5 runs (24 atoms): from 9 s to 18 s (both of those: 80 k-points, spin-polarised, light settings) on 16 vCPUs (AMD EPYC), summing to 65 s.", "LDA relaxation, 5 runs (24 atoms): from 5 s (36 k-points, 2 steps) to 37 s (175 k-points, 5 steps) on 16 vCPUs (AMD EPYC), summing to 1.7 min.", "LDA single point with band energies (24 atoms, 96 k-points, bands at 74 k-points): 19 s on 16 vCPUs (AMD EPYC).", "Together these used 61 vCPU-minutes."]}}